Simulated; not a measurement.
{"formula": "Sr2AgAu3Bi4", "space_group": "P-4m2", "property": "orbital make-up of the electronic states", "method": {"name": "r²SCAN+rVV10, with Löwdin's projections of the states", "program": "our DFT code", "known_error": "In our tests on 61 crystals, our DFT code and VASP agreed within 0.05 eV on a centre and 1 point on a share nine times in ten, but another choice of orbitals often changes a share by 10 to 60% of itself, and typically moves a centre by 0.1 eV, or by 0.3 for an early metal's d and 0.7 for a metal's p."}, "notes": ["Our DFT code projects the states on free atoms' orbitals, made orthogonal by Löwdin's method, and our own script averages over energy, so counts and shares are approximate.", "A shell's centre is the mean energy of the middle 80% of its filled states, over all its element's atoms, and its marks are the means around their 10% and 90% points. Its count includes its share of the bonds, so a formally empty shell has one too.", "Energies are from the Fermi level, and states are counted down to −12 eV, or −17 for Bi 6s and Bi 6p. A shell may have gaps between its marks, so its centre is a mean and needn't be a level. Weight in a distant band can pull a mark far out, and the centre too.", "Densities of states are of both spins, and are converged to about 5%, except beside narrow peaks and in dips. Those at the Fermi level are averaged over about 0.1 eV, so beside a steep edge they take in its tail.", "The rest of the states lies in shells that aren't named, such as most elements' outer s, or in no orbital, as between the atoms. Most metals' empty p shells aren't projected on, so their neighbours' counts and shares take in part of that weight.", "The empty d shell of Sr is projected on for the shares, and not for the counts.", "The d shell of Sr is wide enough to take in part of the neighbours' states, so its weight at the Fermi level can be too high.", "These states are calculated without spin–orbit coupling, which would split Au 5d and Bi 6p."], "structure": {"cell": {"a": 4.762, "c": 12.18}, "sites": [["Sr", "2g", 0, 0.5, 0.239], ["Ag", "1a", 0, 0, 0], ["Au", "1b", 0.5, 0.5, 0], ["Au", "2g", 0, 0.5, 0.6434], ["Bi", "1c", 0.5, 0.5, 0.5], ["Bi", "1d", 0, 0, 0.5], ["Bi", "2g", 0, 0.5, 0.8667]], "relaxed_in": "r²SCAN+rVV10", "starting_structure": "a calculated one from the Alexandria database"}, "values": {"filled_shells": {"Ag 4d": {"electrons_per_atom": 9.9, "centre_eV": -5.05, "lower_mark_eV": -5.8, "upper_mark_eV": -4.0}, "Au 5d": {"electrons_per_atom": 9.7, "centre_eV": -4.86, "lower_mark_eV": -5.7, "upper_mark_eV": -3.5}, "Bi 6s": {"electrons_per_atom": 1.9, "centre_eV": -11.25, "lower_mark_eV": -12.6, "upper_mark_eV": -5.0}, "Bi 6p": {"electrons_per_atom": 3.8, "centre_eV": -3.19, "lower_mark_eV": -6.1, "upper_mark_eV": -0.7}}, "states_at_the_fermi_level_per_eV_per_atom": 0.28, "mean_states_per_eV_per_atom_in_ranges_from_the_fermi_level": {"−1.5 to 0 eV": 0.37, "−0.3 to 0 eV": 0.28, "0 to 0.3 eV": 0.26, "0 to 1.5 eV": 0.34}, "shares_at_the_fermi_level_percent": {"Bi 6p": 61, "Sr 4d": 14, "Au 5d": 10, "Bi 6s": 4, "Ag 4d": 2, "the rest": 9}, "states_at_the_fermi_level_per_eV_per_atom_of_its_element": {"Sr 4d": 0.19, "Ag 4d": 0.061, "Au 5d": 0.093, "Bi 6s": 0.026, "Bi 6p": 0.42}}, "ground_state": {"method": "r²SCAN+rVV10", "program": "our DFT code", "energy_above_hull_meV_per_atom": 76, "magnetic_order": "none"}, "notes_on_the_results": {"notes": ["Within 1.5 eV of the Fermi level the density of states, per eV and atom and averaged over about 0.1 eV, is highest (0.69) at +1.15 eV. Within 1.5 eV of the Fermi level it is lowest (0.16) at +0.55 eV."]}, "run_times": {"this_property": ["Our DFT code, r²SCAN+rVV10 single point with density of states, 2 runs (10 atoms, 192 k-points, 1,176-point k-mesh for the density of states): 52 to 54 s each on 16 vCPUs (AMD EPYC).", "Of these, the runs added for the analysis of the shells (methods run: r²SCAN+rVV10) used 14 vCPU-minutes.", "Of these, the runs added for the analysis of the Fermi level (methods run: r²SCAN+rVV10) used 14 vCPU-minutes.", "A calculation may also rest on runs that weren't added for it."]}}